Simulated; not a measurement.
{"formula": "VP2O4Cl7", "space_group": "P-1", "property": "orbital make-up of the electronic states", "method": {"name": "r²SCAN+rVV10, with Löwdin's projections of the states", "program": "our DFT code", "known_error": "In our tests on 61 crystals, our DFT code and VASP agreed within 0.05 eV on a centre and 1 point on a share nine times in ten, but another choice of orbitals often changes a share by 10 to 60% of itself, and typically moves a centre by 0.1 eV, or by 0.3 for an early metal's d and 0.7 for a metal's p."}, "notes": ["Our DFT code projects the states on free atoms' orbitals, made orthogonal by Löwdin's method, and our own script averages over energy, so counts and shares are approximate.", "A shell's centre is the mean energy of the middle 80% of its filled states, over all its element's atoms, and its marks are the means around their 10% and 90% points. Its count includes its share of the bonds, so a formally empty shell has one too.", "What a shell has below the lowest energy that is counted, as in the 2s bands of N, O and F, is left out, so its count can be short.", "Energies are from the valence-band top, and states are counted down to −12 eV. A shell may have gaps between its marks, so its centre is a mean and needn't be a level. Weight in a distant band can pull a mark far out, and the centre too.", "The shares of the highest filled and the lowest empty state are means over any states that are degenerate with them. Those within 0.3 eV can differ, since a flatter band nearby can outweigh that state.", "The rest of the states lies in shells that aren't named, such as most elements' outer s, or in no orbital, as between the atoms. Most metals' empty p shells aren't projected on, so their neighbours' counts and shares take in part of that weight.", "The remaining notes are on the crystal's structure and ground state.", "In a crystal of molecules, the gap in r²SCAN+rVV10 was typically 35 to 45% narrower than by G₀W₀ in our tests."], "values": {"filled_shells": {"V 3d": {"electrons_per_atom": 3.0, "centre_eV": -3.02, "lower_mark_eV": -5.1, "upper_mark_eV": -1.5}, "P 3p": {"electrons_per_atom": 1.3, "centre_eV": -5.45, "lower_mark_eV": -6.0, "upper_mark_eV": -3.4}, "O 2p": {"electrons_per_atom": 4.8, "centre_eV": -2.99, "lower_mark_eV": -6.2, "upper_mark_eV": -0.9}, "Cl 3p": {"electrons_per_atom": 5.2, "centre_eV": -2.03, "lower_mark_eV": -5.1, "upper_mark_eV": -0.3}}, "shares_within_0.3_eV_of_the_valence_band_top_percent": {"Cl 3p": 90, "O 2p": 8, "V 3d": 1, "the rest": 1}, "shares_within_0.3_eV_of_the_conduction_band_bottom_percent": {"V 3d": 75, "Cl 3p": 18, "O 2p": 5, "P 3p": 1, "the rest": 2}, "shares_of_the_highest_filled_state_percent": {"Cl 3p": 91, "O 2p": 7, "V 3d": 1, "the rest": 1}, "shares_of_the_lowest_empty_state_percent": {"V 3d": 77, "Cl 3p": 16, "O 2p": 4, "P 3p": 1, "the rest": 2}}, "structure": {"cell": {"a": 7.955, "b": 8.156, "c": 10.137, "alpha": 94.76, "beta": 103.22, "gamma": 106.36}, "sites": [["V", "2i", 0.1046, 0.1596, 0.3094], ["P", "2i", 0.1747, 0.8542, 0.4925], ["P", "2i", 0.2881, 0.2483, 0.82], ["O", "2i", 0.0134, 0.7884, 0.5481], ["O", "2i", 0.145, 0.0991, 0.7316], ["O", "2i", 0.2033, 0.0248, 0.4419], ["O", "2i", 0.2724, 0.326, 0.3524], ["Cl", "2i", 0.0884, 0.7474, 0.8374], ["Cl", "2i", 0.1568, 0.6693, 0.344], ["Cl", "2i", 0.1809, 0.0194, 0.1478], ["Cl", "2i", 0.2064, 0.372, 0.9573], ["Cl", "2i", 0.4023, 0.8716, 0.6327], ["Cl", "2i", 0.3939, 0.425, 0.7138], ["Cl", "2i", 0.4975, 0.1882, 0.9291]], "relaxed_in": "r²SCAN+rVV10", "starting_structure": "a calculated one from the Materials Project"}, "ground_state": {"method": "r²SCAN+rVV10", "program": "our DFT code", "energy_above_hull_meV_per_atom": 0, "magnetic_order": "none"}, "run_times": {"this_property": ["Our DFT code, r²SCAN+rVV10 single point with density of states (28 atoms, 48 k-points, 336-point k-mesh for the density of states): 2.0 min on 16 vCPUs (AMD EPYC)."]}}